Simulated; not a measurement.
{"material": "amorphous GeO₂ on monolayer MoSe₂", "family": "amorphous insulators on monolayer channels", "design": {"channel": "MoSe2", "host": "Ge", "guest": null, "share": 0.4, "nitrogen": 0}, "what": "one periodic stack of amorphous GeO₂ and monolayer MoSe₂, with two interfaces", "formula": "Mo12Ge45H8O94Se24", "method": "A stack is periodic, with one perfect trigonal prismatic sheet of 12 formula units between the two faces of a film of the insulator. The film was melted and quenched alone by the learned potential PET-MAD, with every mass set to 25 u, and four hydrogens on each face, which extra anions balance (two H₂O in an oxide). Restraints kept it within 21 Å, the anions apart, and each hydrogen on an anion near its face. That potential, with D3's dispersion, laid the sheet on the film and set the stack's height. Then r²SCAN+rVV10 relaxed its atoms for up to about eight steps at Γ, and r²SCAN at one other k-point lined up the sheet and the film's middle by the potentials at their atoms. The insulator's edges are medians over 6 cells of the glass alone, which PET-MAD quenched and r²SCAN relaxed. They are from PBE0 with 1/ε∞ of exact exchange, in one snapshot of PET-MAD's zero-point and 300 K vibrations. The sheet is cut from the 2H crystal, as r²SCAN+rVV10 relaxes that. Its edges are the free sheet's in HSE06, each moved as spin–orbit coupling moves r²SCAN's. The code is our DFT code, but for the crystal, the spin–orbit shifts and the glass's ε∞, which are VASP's.", "check_against_measurements": {"summary": "This method failed its check, against 20 barriers for holes by photoemission on MoS₂ and WS₂ of one or more layers. A change of insulator was 1.31 eV off (root mean square), where 0.5 was allowed and predicting no change gives 1.28. The values were 1.0 eV off, and the worst, one each of TiO₂ and ZnO, 2.5 eV. Three changes of channel on silica were 0.95 eV off, against 0.57. Six conduction edges by internal photoemission were from 0.4 eV too low to 1.4 eV too high. These figures are from before hydrogen was tethered to the anions in the melt. The channel's gap, which the barrier for electrons subtracts, is unchecked, as are the density, the permittivity and the bonds.", "properties": {}}, "caveats": ["The barriers rest on the dipoles of the film's faces, which the potential and the assumed amount of hydrogen set, and the standard errors leave that out. The potential feels no long-range field, and nothing keeps a film unpolarised. So a stack's barriers are for the film's middle, between faces whose own can differ by 2 eV. An insulator that is grown on a sheet may meet it quite differently, and its screening of the sheet's gap isn't included.", "A stack has a gap if r²SCAN gives it over 0.3 eV at its one k-point. The others are averaged in, and the mean is unsound if they are the majority.", "By our own rule, a cell is partly crystallised if its cations' strongest Bragg peak is over half a perfect crystal's. Glassy ones have 0.15 to 0.4 of it, and some lie between.", "The hybrid's gaps of these glasses can miss those of real films by about 2 eV either way. Silica's is 9.9 eV against a measured 8.9 (Afanas'ev and Stesmans, 2000).", "The quick quench leaves defects in some films, such as molecules of water, or silicon with under four anions."], "this_stack": {"electron_barrier_ev": 0.421, "hole_barrier_ev": 4.425, "r2scan_gap_at_one_k_point_ev": 1.732}, "mean_of_all_stacks": {"electron_barrier_ev": 0.182, "hole_barrier_ev": 4.664, "percent_with_a_gap": 81.25}, "partly_crystallised": false, "strongest_bragg_peak_of_the_cations": 0.261, "closest_pair_across_without_hydrogen": {"atoms": "Se–O", "angstrom": 3.09}, "hydrogens_on_no_anion": 0, "oxygens_with_two_or_more_hydrogens": 0, "quench_ps": 14.7, "structure_from_learned_potential": {"lattice_angstrom": [[11.46, 0.0, 0.0], [-5.73, 9.924, 0.0], [0.0, 0.0, 28.879]], "sites_fractional": [["Mo", 0.1446, 0.6599, 0.0609], ["Se", 0.8109, 0.3271, 0.0033], ["Se", 0.8111, 0.3267, 0.1178], ["Mo", 0.311, 0.9933, 0.0607], ["Se", 0.9779, 0.6601, 0.0035], ["Se", 0.9778, 0.6599, 0.1183], ["Mo", 0.1439, 0.1603, 0.0611], ["Se", 0.8117, 0.8262, 0.0043], ["Se", 0.8088, 0.8252, 0.117], ["Mo", 0.3112, 0.4947, 0.061], ["Se", 0.9775, 0.1596, 0.0034], ["Se", 0.9768, 0.1602, 0.118], ["Mo", 0.4777, 0.8269, 0.0609], ["Se", 0.1449, 0.4939, 0.0034], ["Se", 0.144, 0.4934, 0.1182], ["Mo", 0.4775, 0.327, 0.061], ["Se", 0.1439, 0.9936, 0.0037], ["Se", 0.1449, 0.9937, 0.1181], ["Mo", 0.6419, 0.659, 0.0607], ["Se", 0.3107, 0.3278, 0.0041], ["Se", 0.311, 0.3275, 0.1182], ["Mo", 0.8106, 0.9938, 0.0608], ["Se", 0.4767, 0.6608, 0.0034], ["Se", 0.4773, 0.6608, 0.1183], ["Mo", 0.6443, 0.1599, 0.0607], ["Se", 0.3109, 0.8265, 0.0034], ["Se", 0.3109, 0.8269, 0.1181], ["Mo", 0.8108, 0.4936, 0.0608], ["Se", 0.4778, 0.1605, 0.0034], ["Se", 0.4775, 0.1597, 0.118], ["Mo", 0.9784, 0.8265, 0.0611], ["Se", 0.6435, 0.4937, 0.0039], ["Se", 0.644, 0.4937, 0.1183], ["Mo", 0.9781, 0.327, 0.0606], ["Se", 0.6444, 0.9936, 0.0034], ["Se", 0.6445, 0.9939, 0.1181], ["Ge", 0.9964, 0.8995, 0.3944], ["O", 0.9719, 0.3421, 0.2819], ["O", 0.3621, 0.1667, 0.4171], ["Ge", 0.1638, 0.7734, 0.6645], ["Ge", 0.8141, 0.0249, 0.3142], ["O", 0.9243, 0.7251, 0.7609], ["O", 0.1712, 0.3206, 0.5713], ["O", 0.9624, 0.7796, 0.5305], ["O", 0.7032, 0.7078, 0.561], ["Ge", 0.3437, 0.1401, 0.8647], ["O", 0.83, 0.1499, 0.3562], ["O", 0.9161, 0.2135, 0.6223], ["O", 0.9665, 0.0337, 0.3822], ["Ge", 0.8251, 0.0329, 0.4977], ["O", 0.5708, 0.4, 0.5639], ["Ge", 0.5862, 0.5517, 0.5834], ["Ge", 0.8136, 0.2472, 0.3096], ["O", 0.9949, 0.163, 0.8195], ["O", 0.5152, 0.3006, 0.3338], ["Ge", 0.2484, 0.445, 0.3677], ["Ge", 0.9975, 0.2449, 0.5685], ["O", 0.6714, 0.0128, 0.5152], ["O", 0.8643, 0.7669, 0.6767], ["O", 0.0985, 0.5841, 0.2465], ["Ge", 0.5047, 0.886, 0.5081], ["O", 0.1013, 0.9429, 0.4426], ["O", 0.5638, 0.67, 0.3867], ["O", 0.5275, 0.7623, 0.6484], ["O", 0.2345, 0.162, 0.3316], ["O", 0.2526, 0.5885, 0.6155], ["O", 0.9345, 0.4468, 0.7603], ["Ge", 0.5778, 0.2789, 0.5987], ["Ge", 0.8084, 0.5414, 0.4462], ["O", 0.4336, 0.5411, 0.5693], ["O", 0.8158, 0.8823, 0.4809], ["O", 0.3492, 0.9989, 0.3318], ["Ge", 0.9003, 0.7253, 0.8203], ["O", 0.1451, 0.6652, 0.7108], ["Ge", 0.1564, 0.5777, 0.3017], ["O", 0.7024, 0.5841, 0.324], ["Ge", 0.0553, 0.0621, 0.2429], ["O", 0.126, 0.2855, 0.9058], ["O", 0.6711, 0.4359, 0.902], ["O", 0.0832, 0.3244, 0.3812], ["O", 0.4891, 0.1356, 0.8503], ["O", 0.9393, 0.0878, 0.5436], ["Ge", 0.096, 0.6215, 0.4065], ["O", 0.1435, 0.8973, 0.6931], ["O", 0.2626, 0.1612, 0.8159], ["Ge", 0.3364, 0.8505, 0.3541], ["O", 0.3701, 0.403, 0.3804], ["O", 0.1135, 0.385, 0.7199], ["O", 0.083, 0.5064, 0.4497], ["O", 0.2289, 0.7888, 0.4025], ["Ge", 0.6303, 0.3038, 0.7042], ["O", 0.9608, 0.3431, 0.5328], ["Ge", 0.2875, 0.4594, 0.6018], ["O", 0.9357, 0.9521, 0.2034], ["O", 0.36, 0.6034, 0.7233], ["O", 0.0652, 0.8717, 0.3442], ["O", 0.7323, 0.2324, 0.6908], ["Ge", 0.6376, 0.9162, 0.792], ["O", 0.5223, 0.267, 0.6566], ["O", 0.6275, 0.6703, 0.7272], ["Ge", 0.6785, 0.4288, 0.3448], ["O", 0.4921, 0.7662, 0.4677], ["O", 0.3108, 0.3951, 0.6533], ["O", 0.2307, 0.9945, 0.8935], ["O", 0.5512, 0.22, 0.7557], ["O", 0.9627, 0.458, 0.6607], ["Ge", 0.5307, 0.4352, 0.8793], ["O", 0.7294, 0.865, 0.9007], ["O", 0.732, 0.0914, 0.2777], ["O", 0.0525, 0.5476, 0.3511], ["O", 0.6141, 0.5533, 0.6422], ["O", 0.1549, 0.9896, 0.2574], ["Ge", 0.3533, 0.0294, 0.5349], ["O", 0.4448, 0.8106, 0.5614], ["Ge", 0.097, 0.3149, 0.8488], ["O", 0.2402, 0.4827, 0.3091], ["O", 0.0418, 0.7052, 0.6203], ["O", 0.9513, 0.6139, 0.8417], ["O", 0.7485, 0.3415, 0.831], ["O", 0.9766, 0.09, 0.2899], ["Ge", 0.3408, 0.331, 0.7977], ["Ge", 0.8045, 0.7468, 0.5123], ["Ge", 0.9964, 0.4857, 0.5021], ["O", 0.0179, 0.4107, 0.8521], ["Ge", 0.9196, 0.457, 0.8193], ["Ge", 0.6366, 0.7272, 0.8642], ["O", 0.7682, 0.3697, 0.3126], ["O", 0.1004, 0.6333, 0.533], ["Ge", 0.2033, 0.0013, 0.3153], ["Ge", 0.6137, 0.1926, 0.8074], ["O", 0.3, 0.5976, 0.398], ["O", 0.4895, 0.8732, 0.3761], ["Ge", 0.7146, 0.6175, 0.6906], ["O", 0.7037, 0.4283, 0.4042], ["O", 0.3317, 0.8456, 0.6467], ["O", 0.833, 0.7655, 0.3965], ["O", 0.0219, 0.007, 0.7439], ["O", 0.2918, 0.1268, 0.5103], ["Ge", 0.99, 0.8542, 0.7187], ["O", 0.524, 0.5795, 0.8952], ["O", 0.56, 0.8769, 0.738], ["Ge", 0.045, 0.4914, 0.7136], ["O", 0.3412, 0.341, 0.7383], ["Ge", 0.0128, 0.1801, 0.4152], ["O", 0.8798, 0.1488, 0.4519], ["Ge", 0.5215, 0.7295, 0.708], ["O", 0.7344, 0.6649, 0.838], ["Ge", 0.2813, 0.433, 0.7086], ["Ge", 0.9617, 0.0076, 0.7998], ["O", 0.7345, 0.8501, 0.3164], ["Ge", 0.3744, 0.2576, 0.3672], ["O", 0.8336, 0.4537, 0.4907], ["O", 0.5066, 0.4117, 0.8186], ["Ge", 0.2252, 0.1106, 0.4556], ["Ge", 0.4654, 0.7326, 0.4088], ["O", 0.1492, 0.209, 0.4518], ["O", 0.6686, 0.0758, 0.8069], ["O", 0.4844, 0.122, 0.5731], ["O", 0.2242, 0.9047, 0.5673], ["Ge", 0.8373, 0.3003, 0.6422], ["O", 0.721, 0.4796, 0.7145], ["O", 0.1508, 0.2188, 0.2161], ["O", 0.3859, 0.2846, 0.8998], ["O", 0.9945, 0.8997, 0.8366], ["O", 0.4093, 0.9602, 0.4919], ["O", 0.9672, 0.6553, 0.4233], ["O", 0.7879, 0.9132, 0.7922], ["O", 0.7239, 0.6117, 0.474], ["Ge", 0.3927, 0.7548, 0.6167], ["O", 0.7478, 0.3229, 0.5978], ["Ge", 0.7086, 0.72, 0.3549], ["O", 0.2855, 0.747, 0.3058], ["O", 0.5444, 0.7793, 0.8301], ["O", 0.2514, 0.4065, 0.8198], ["Ge", 0.0753, 0.7524, 0.5621], ["H", 0.2087, 0.2864, 0.2382], ["H", 0.0267, 0.4939, 0.2397], ["H", 0.9136, 0.8608, 0.2099], ["H", 0.0119, 0.285, 0.2801], ["H", 0.7833, 0.8491, 0.9227], ["H", 0.1449, 0.9551, 0.877], ["H", 0.7058, 0.3985, 0.8787], ["H", 0.2136, 0.2919, 0.9082]]}, "structure_after_r2scan": {"lattice_angstrom": [[11.46, 0.0, 0.0], [-5.73, 9.924, 0.0], [0.0, 0.0, 28.879]], "sites_fractional": [["Mo", 0.086, 0.6471, 0.0588], ["Se", 0.753, 0.3144, 0.0012], ["Se", 0.7531, 0.3138, 0.1163], ["Mo", 0.2534, 0.9805, 0.0584], ["Se", 0.9193, 0.6472, 0.0013], ["Se", 0.9198, 0.6466, 0.1168], ["Mo", 0.0854, 0.1469, 0.0589], ["Se", 0.7526, 0.8127, 0.003], ["Se", 0.752, 0.8135, 0.1167], ["Mo", 0.253, 0.4819, 0.0587], ["Se", 0.9192, 0.1468, 0.0011], ["Se", 0.9196, 0.1476, 0.1166], ["Mo", 0.4197, 0.8141, 0.0589], ["Se", 0.086, 0.4807, 0.001], ["Se", 0.086, 0.4805, 0.1164], ["Mo", 0.4202, 0.3134, 0.0588], ["Se", 0.0854, 0.98, 0.0013], ["Se", 0.0876, 0.9806, 0.116], ["Mo", 0.5843, 0.6461, 0.0594], ["Se", 0.2533, 0.314, 0.0019], ["Se", 0.2539, 0.3152, 0.1155], ["Mo", 0.753, 0.9814, 0.0592], ["Se", 0.4196, 0.6477, 0.0012], ["Se", 0.4186, 0.6475, 0.1168], ["Mo", 0.5862, 0.1472, 0.0588], ["Se", 0.2529, 0.8135, 0.001], ["Se", 0.2528, 0.8141, 0.1163], ["Mo", 0.7529, 0.4809, 0.0589], ["Se", 0.4201, 0.1472, 0.0009], ["Se", 0.4194, 0.1466, 0.1163], ["Mo", 0.9201, 0.8132, 0.0594], ["Se", 0.5855, 0.4809, 0.0019], ["Se", 0.5858, 0.4799, 0.1167], ["Mo", 0.9197, 0.3137, 0.0587], ["Se", 0.5866, 0.9807, 0.0013], ["Se", 0.5861, 0.9809, 0.1166], ["Ge", 0.0018, 0.8805, 0.3917], ["O", 0.9879, 0.3315, 0.2834], ["O", 0.3771, 0.1638, 0.4233], ["Ge", 0.1844, 0.7909, 0.6655], ["Ge", 0.8382, 0.0114, 0.3209], ["O", 0.9311, 0.7404, 0.757], ["O", 0.1795, 0.3584, 0.5668], ["O", 0.9838, 0.7689, 0.5286], ["O", 0.7287, 0.7082, 0.5648], ["Ge", 0.3616, 0.1683, 0.8661], ["O", 0.8677, 0.15, 0.3615], ["O", 0.9254, 0.2159, 0.6227], ["O", 0.9624, 0.0102, 0.3788], ["Ge", 0.856, 0.0353, 0.5], ["O", 0.5795, 0.4044, 0.5672], ["Ge", 0.597, 0.5576, 0.5861], ["Ge", 0.8364, 0.2391, 0.3146], ["O", 0.0227, 0.1929, 0.8086], ["O", 0.5234, 0.2797, 0.3363], ["Ge", 0.2717, 0.4427, 0.3713], ["Ge", 0.0076, 0.2474, 0.5691], ["O", 0.7041, 0.0125, 0.5211], ["O", 0.8764, 0.7773, 0.6725], ["O", 0.1151, 0.5803, 0.2511], ["Ge", 0.5363, 0.8981, 0.5099], ["O", 0.1116, 0.9266, 0.4381], ["O", 0.5756, 0.6624, 0.3906], ["O", 0.5552, 0.7917, 0.6497], ["O", 0.2373, 0.1454, 0.3405], ["O", 0.2771, 0.6161, 0.618], ["O", 0.9408, 0.4596, 0.7574], ["Ge", 0.5829, 0.279, 0.6006], ["Ge", 0.8137, 0.5363, 0.4467], ["O", 0.4491, 0.5538, 0.5698], ["O", 0.8463, 0.8836, 0.4839], ["O", 0.3592, 0.9935, 0.3381], ["Ge", 0.9188, 0.7482, 0.8171], ["O", 0.1591, 0.678, 0.7106], ["Ge", 0.1758, 0.5748, 0.3056], ["O", 0.7003, 0.5645, 0.3242], ["Ge", 0.0494, 0.0196, 0.2417], ["O", 0.1253, 0.2833, 0.8997], ["O", 0.6946, 0.4658, 0.9034], ["O", 0.1058, 0.3227, 0.3825], ["O", 0.5069, 0.1611, 0.8525], ["O", 0.9726, 0.0932, 0.5457], ["Ge", 0.1058, 0.6107, 0.4099], ["O", 0.1586, 0.9125, 0.6928], ["O", 0.2868, 0.1887, 0.8152], ["Ge", 0.348, 0.8449, 0.3591], ["O", 0.3925, 0.3976, 0.3816], ["O", 0.1326, 0.4055, 0.7225], ["O", 0.0904, 0.4974, 0.454], ["O", 0.2402, 0.7775, 0.4074], ["Ge", 0.6461, 0.317, 0.7053], ["O", 0.9387, 0.3073, 0.5285], ["Ge", 0.3004, 0.4819, 0.6015], ["O", 0.9163, 0.8712, 0.2199], ["O", 0.3805, 0.6237, 0.7199], ["O", 0.0707, 0.8569, 0.3408], ["O", 0.748, 0.2448, 0.6923], ["Ge", 0.6555, 0.9393, 0.7929], ["O", 0.5331, 0.2725, 0.6587], ["O", 0.6511, 0.6934, 0.7285], ["Ge", 0.6846, 0.4138, 0.3465], ["O", 0.517, 0.7718, 0.4712], ["O", 0.3075, 0.4017, 0.6517], ["O", 0.2452, 0.0241, 0.8946], ["O", 0.5678, 0.2407, 0.7575], ["O", 0.9801, 0.4643, 0.6583], ["Ge", 0.5538, 0.4636, 0.8805], ["O", 0.7693, 0.8997, 0.8958], ["O", 0.7455, 0.0776, 0.2887], ["O", 0.0681, 0.5385, 0.3544], ["O", 0.6117, 0.5639, 0.6458], ["O", 0.1861, 0.9967, 0.2583], ["Ge", 0.3662, 0.0222, 0.5338], ["O", 0.4725, 0.8256, 0.5631], ["Ge", 0.1159, 0.335, 0.8438], ["O", 0.2671, 0.4889, 0.3136], ["O", 0.0614, 0.7216, 0.6219], ["O", 0.9728, 0.6378, 0.8372], ["O", 0.7673, 0.3643, 0.8316], ["O", 0.9849, 0.0713, 0.2872], ["Ge", 0.367, 0.3589, 0.7975], ["Ge", 0.8252, 0.7439, 0.5148], ["Ge", 0.9884, 0.4619, 0.5034], ["O", 0.0406, 0.4347, 0.847], ["Ge", 0.9364, 0.4779, 0.8168], ["Ge", 0.6634, 0.7555, 0.8642], ["O", 0.7869, 0.3587, 0.3204], ["O", 0.0818, 0.5879, 0.5437], ["Ge", 0.2157, 0.994, 0.3172], ["Ge", 0.6301, 0.2151, 0.8097], ["O", 0.3165, 0.5887, 0.4052], ["O", 0.5016, 0.8679, 0.3808], ["Ge", 0.7281, 0.6319, 0.6907], ["O", 0.7006, 0.4249, 0.4063], ["O", 0.3539, 0.8695, 0.6487], ["O", 0.8401, 0.7442, 0.3959], ["O", 0.0288, 0.0221, 0.7378], ["O", 0.2774, 0.0964, 0.5118], ["Ge", 0.0005, 0.8688, 0.7147], ["O", 0.5506, 0.6102, 0.8959], ["O", 0.577, 0.8965, 0.739], ["Ge", 0.0574, 0.5044, 0.7125], ["O", 0.3669, 0.3677, 0.7377], ["Ge", 0.0109, 0.1668, 0.4092], ["O", 0.8873, 0.1343, 0.4508], ["Ge", 0.5446, 0.7514, 0.7089], ["O", 0.7555, 0.6887, 0.8365], ["Ge", 0.2982, 0.4515, 0.7079], ["Ge", 0.981, 0.0303, 0.7951], ["O", 0.7404, 0.8362, 0.3194], ["Ge", 0.3867, 0.2454, 0.3713], ["O", 0.8308, 0.4388, 0.4896], ["O", 0.5314, 0.4392, 0.8193], ["Ge", 0.2258, 0.0938, 0.4551], ["Ge", 0.4806, 0.7283, 0.4131], ["O", 0.1426, 0.183, 0.448], ["O", 0.6842, 0.0979, 0.808], ["O", 0.4776, 0.1212, 0.577], ["O", 0.2521, 0.8694, 0.5587], ["Ge", 0.8489, 0.3057, 0.6426], ["O", 0.7383, 0.4938, 0.7122], ["O", 0.1167, 0.1599, 0.2052], ["O", 0.4059, 0.3148, 0.8999], ["O", 0.0192, 0.9241, 0.8305], ["O", 0.4535, 0.984, 0.4918], ["O", 0.9751, 0.6436, 0.4243], ["O", 0.8062, 0.9375, 0.7923], ["O", 0.7361, 0.6104, 0.4768], ["Ge", 0.4183, 0.7811, 0.6188], ["O", 0.7527, 0.3204, 0.5985], ["Ge", 0.7123, 0.7022, 0.3555], ["O", 0.2988, 0.7457, 0.3101], ["O", 0.5652, 0.802, 0.8305], ["O", 0.2766, 0.4336, 0.8194], ["Ge", 0.0888, 0.7355, 0.5625], ["H", 0.2137, 0.2031, 0.2028], ["H", 0.0468, 0.4905, 0.2423], ["H", 0.9457, 0.8167, 0.2037], ["H", 0.0255, 0.2737, 0.2766], ["H", 0.7863, 0.8788, 0.9268], ["H", 0.1606, 0.9844, 0.8774], ["H", 0.7276, 0.4239, 0.8814], ["H", 0.2176, 0.3096, 0.9077]]}, "definitions": "The barrier for holes is the channel's valence edge less the insulator's, and that for electrons is the insulator's conduction edge less the channel's. By our own rule, the glass's valence edge passes over one filled level for every 20 anions, which in oxides usually puts it 0.2 to 0.7 eV under the highest, and with nitrogen can put it further. Its conduction edge passes over up to as many empty levels that are spread over fewer than ten atoms.", "run_times": ["r²SCAN and HSE06 on the channel in our DFT code, 2 runs (3 to 12 atoms): 10 to 58 s each on 16 vCPUs (AMD EPYC).", "melt, quench and vibrations of the glass with PET-MAD, 6 runs (114 atoms): 2,234 to 2,953 s each on 4 vCPUs (AMD EPYC).", "r²SCAN relaxation of the glass in our DFT code, 6 runs (114 atoms): 148 to 634 s each on 16 vCPUs (AMD EPYC, Intel Xeon).", "levels of the glass in our DFT code, once with HSE06 and twice with dielectric-dependent PBE0, 6 runs (114 atoms): 408 to 4,064 s each on 16 vCPUs (AMD EPYC, Intel Xeon).", "melt and quench of the film with PET-MAD, 16 runs (147 atoms): 1,257 to 2,269 s each on 4 vCPUs (AMD EPYC, Intel Xeon).", "relaxation of the sheet on the film with PET-MAD and D3, 16 runs (183 atoms): 307 to 753 s each on 4 vCPUs (AMD EPYC, Intel Xeon).", "r²SCAN+rVV10 relaxation of the stack in our DFT code, 16 runs (183 atoms): 97 to 170 s each on 16 vCPUs (AMD EPYC)."]}